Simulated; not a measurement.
{"formula": "CaSc2Se4", "space_group": "P2/m", "property": "electric field gradients and quadrupole couplings", "method": {"name": "r²SCAN+rVV10", "program": "dft", "known_error": "In our tests on 74 crystals, 83 quadrupole couplings of various elements lay typically 10% from the measured ones, and within 25% four times in five, though small ones can be far off."}, "notes": ["The gradients are for atoms at rest. Vzz is the tensor's principal value of largest size. A coupling is the size of eQVzz/h, for the isotope's tabulated quadrupole moment Q (Stone, IAEA, INDC(NDS)-0833, 2021). A site's number counts its element's sites in the structure's order."], "caution": "The crystal's structure or ground state is in some doubt; see the notes after the results.", "values": {"sites": {"Ca": {"Vzz_1e21_V_per_m2": -1.05, "asymmetry": 0.55, "isotope": "43Ca", "quadrupole_coupling_size_MHz": 1.03, "highest_NQR_line_MHz": 0.214}, "Sc1": {"Vzz_1e21_V_per_m2": 0.83, "asymmetry": 0.21, "Vzz_axis": "towards a neighbouring Se", "isotope": "45Sc", "quadrupole_coupling_size_MHz": 4.4, "highest_NQR_line_MHz": 0.939}, "Sc2": {"Vzz_1e21_V_per_m2": -2.16, "asymmetry": 0.02, "Vzz_axis": "towards a neighbouring Se", "isotope": "45Sc", "quadrupole_coupling_size_MHz": 11.5, "highest_NQR_line_MHz": 2.47}, "Se1": {"Vzz_1e21_V_per_m2": -2.07, "asymmetry": 0.56}, "Se2": {"Vzz_1e21_V_per_m2": -3.79, "asymmetry": 0.25}}}, "structure": {"cell": {"a": 6.645, "b": 3.921, "c": 7.064, "beta": 107.6}, "sites": [["Ca", "1a", 0, 0, 0], ["Sc", "1f", 0, 0.5, 0.5], ["Sc", "1g", 0.5, 0, 0.5], ["Se", "2m", 0.242, 0, 0.7231], ["Se", "2n", 0.2637, 0.5, 0.2692]], "relaxed_in": "r²SCAN+rVV10", "starting_structure": "a calculated one, made by putting other elements into a structure from the Materials Project or the Crystallography Open Database and relaxing it with the learned potential PET-OMat"}, "ground_state": {"method": "r²SCAN+rVV10", "program": "dft", "energy_above_hull_meV_per_atom": 13, "magnetic_order": "none"}, "notes_on_the_results": {"notes": ["The remaining notes are on the crystal's structure and ground state.", "Another structure of this formula, one built by analogy with a form of CaSc₂S₄, in space group Pnma, lies 6 meV per atom below the crystal.", "At its size, the gap in r²SCAN+rVV10 is typically 20 to 40% too narrow, by our tests, and can be under half the real one."]}, "run_times": {"this_property": ["r²SCAN+rVV10 single point with electric field gradients (7 atoms, 240 k-points): 20 s on 4 vCPUs (AMD EPYC)."]}}